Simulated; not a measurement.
{"formula": "La12YIn3", "space_group": "P4/mmm", "property": "orbital make-up of the electronic states", "method": {"name": "r²SCAN, with Löwdin's projections of the states", "program": "our DFT code", "known_error": "In our tests on 61 crystals, our DFT code and VASP agreed within 0.05 eV on a centre and 1 point on a share nine times in ten, but another choice of orbitals often changes a share by 10 to 60% of itself, and typically moves a centre by 0.1 eV, or by 0.3 for an early metal's d and 0.7 for a metal's p."}, "notes": ["Our DFT code projects the states on free atoms' orbitals, made orthogonal by Löwdin's method, and our own script averages over energy, so counts and shares are approximate.", "The remaining notes are on the crystal's structure and ground state.", "r²SCAN can give a metal moments that are too large, or that the real one lacks, and can choose the wrong order."], "structure": {"cell": {"a": 5.127, "c": 20.628}, "sites": [["La", "1a", 0, 0, 0], ["La", "1b", 0, 0, 0.5], ["La", "2g", 0, 0, 0.2548], ["La", "4i", 0, 0.5, 0.132], ["La", "4i", 0, 0.5, 0.3775], ["Y", "1c", 0.5, 0.5, 0], ["In", "1d", 0.5, 0.5, 0.5], ["In", "2h", 0.5, 0.5, 0.2563]], "relaxed_in": "r²SCAN", "starting_structure": "a calculated one from the Alexandria database"}, "values": {"filled_shells": null, "shares_at_the_fermi_level_percent": null}, "ground_state": {"method": "r²SCAN", "program": "our DFT code", "energy_above_hull_meV_per_atom": 18, "magnetic_order": "ferrimagnetic"}, "notes_on_the_results": {"notes": ["A run for this analysis departs from the ground state's: a moment differs by 0.27 μB. So one of the two isn't converged, or they are in different states. For that reason its figures, which follow, don't count as the crystal's values. Filled states per atom, of the shells that this analysis covers, with their centre, and in brackets their mean energies around the 10% and the 90% mark: La 5d, 2.3 electrons at −0.98 eV (−2.77 to −0.20); La 4f, 0.1 electrons at −0.67 eV (−1.80 to −0.09); Y 4d, 1.8 electrons at −0.77 eV (−1.51 to −0.17); In 5s, 1.2 electrons at −5.15 eV (−5.50 to −4.48); In 5p, 2.1 electrons at −1.21 eV (−2.04 to −0.36). Energies are from the Fermi level, and states are counted down to −12 eV, or −17 for La 5d, Y 4d, In 5s and In 5p. A shell may have gaps between its marks, and a little weight in a distant band can pull either one far out. The d shells of La and Y are wide enough to take in part of their neighbours' states, so their counts can be too high. The f shell of La is empty in the free atom, so what is counted in it is mixed in from other states, and depends much on the projection.", "A run for this analysis departs from the ground state's: a moment differs by 0.27 μB. So one of the two isn't converged, or they are in different states. For that reason its figures, which follow, don't count as the crystal's values. States at the Fermi level, per eV and per atom of each element: La 5d 1.142, La 4f 0.112, Y 4d 0.980, In 5s 0.013 and In 5p 0.475. So the states there are 73% La 5d, 7% La 4f, 5% Y 4d, 8% In 5p and 7% in other orbitals. The d shells of La and Y are wide enough to take in part of their neighbours' states, so their shares can be too high. The f shell of La is empty in the free atom, so its share depends much on the projection. All the states, of both spins, per eV and atom: 1.177 at the Fermi level. Below it they average 1.209 over 0.3 eV and 1.349 over 1.5 eV, and above it 1.351 and 1.517. Within 1.5 eV of the Fermi level, and averaged over about 0.1 eV, that density is highest (2.07) at +1.10 eV. It is lowest (1.11) at the lower end of that range."]}, "run_times": {"this_property": ["Our DFT code, r²SCAN single point with density of states, 2 runs (32 atoms, 5×5×5 k-mesh, 9×9×9 k-mesh for the density of states, spin-polarised): 20 min each on 16 vCPUs (AMD EPYC).", "Our DFT code, r²SCAN single point with density of states, 2 runs (32 atoms, 8×8×8 k-mesh, 9×9×9 k-mesh for the density of states, spin-polarised): 29 to 36 min each on 32 vCPUs (AMD EPYC).", "Together these used 46 vCPU-hours."]}}